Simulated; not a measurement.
{"formula": "Tl2U2SnSe6", "space_group": "C2/m", "property": "band gap", "method": {"name": "HSE06, without phonons or spin–orbit coupling", "program": "dft", "known_error": "We have no test on such magnets, and in our tests on four magnetic dioxides of actinides HSE06 missed the measured gap by 0.3 eV on average."}, "notes": ["Whether the gap is direct is judged in the zone of the magnetic cell, which is twice as large as the crystal's primitive cell and folds its bands.", "Spin–orbit coupling, which is left out, may narrow this gap.", "In our tests on 202 insulators with thallium, it took 0.15 eV off the gap in the median, and up to 1.0.", "HSE06 with spin–orbit coupling isn't set up here for magnets.", "The remaining notes are on the crystal's structure and ground state.", "A partly filled 5f shell has several states in r²SCAN, and a calculation can end in one that is up to 0.1 eV per atom above the lowest, with another gap and another ranking of the magnetic orders.", "The ground state's moments on uranium are the spins alone, without the orbital moments that spin–orbit coupling brings. The real moments on uranium, and their order, may be quite different, or they may vanish.", "r²SCAN puts the filled 5f levels of uranium too high and the empty ones too low, which can close a gap.", "The ground state's band edges weren't searched for again with spin–orbit coupling, so its gap with that may be too wide. The ground state's two gaps alone don't show whether spin–orbit coupling has inverted the bands.", "r²SCAN+rVV10 can give a metal moments that are too large, or that the real one lacks, and can choose the wrong order."], "caution": "Some of these results are doubtful; see the notes after them.", "values": {"band_gap_eV": 1.77, "gap_type": "direct", "least_direct_gap_eV": 1.77, "band_gap_with_spin_orbit_eV": null}, "structure": {"cell": {"a": 7.321, "b": 12.577, "c": 7.869, "beta": 106.76}, "sites": [["Tl", "4g", 0, 0.1597, 0], ["U", "4h", 0, 0.3334, 0.5], ["Sn", "2c", 0, 0, 0.5], ["Se", "4i", 0.2877, 0, 0.2942], ["Se", "8j", 0.2414, 0.1756, 0.7087]], "relaxed_in": "r²SCAN+rVV10", "starting_structure": "a calculated one from the Alexandria database"}, "ground_state": {"method": "r²SCAN+rVV10", "program": "dft", "energy_above_hull_meV_per_atom": 18, "band_gap_eV": 0.0, "band_gap_with_spin_orbit_eV": 0.09, "magnetic_order": "antiferromagnetic", "kind_of_order_is_decided_in_this_method": false}, "notes_on_the_results": {"notes": ["HSE06's state is the lower of two that were found with the d or f orbitals filled differently, by 55 meV per atom.", "The structure was relaxed as a metal's, since r²SCAN+rVV10 leaves it no gap.", "The remaining notes are on the crystal's structure and ground state.", "The magnetic order is undecided, since the lowest states are too close to rank with confidence."]}, "run_times": {"this_property": ["HSE06 single point with band energies, 2 runs (22 atoms, 16 k-points, bands at 10 k-points, spin-polarised): 22 to 97 min each on 32 vCPUs (Intel Xeon).", "PBEsol+U single point, 2 runs (22 atoms, 4 k-points, spin-polarised): 27 s to 8.7 min each on 4 vCPUs (Intel Xeon).", "PBEsol+U search for the lowest filling of the orbitals (22 atoms, 4 k-points, spin-polarised, light settings): 24 min on 4 vCPUs (Intel Xeon).", "Together these used 66 vCPU-hours."]}}